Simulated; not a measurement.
{"formula": "Sc6Ir2In", "space_group": "Immm", "property": "electric field gradients and quadrupole couplings", "method": {"name": "r²SCAN", "program": "dft", "known_error": "These runs use's own PAW data, which differ from the ground state's."}, "notes": ["The gradients are for atoms at rest. Vzz is the tensor's principal value of largest size. A coupling is the size of eQVzz/h, for the isotope's tabulated quadrupole moment Q (Stone, IAEA, INDC(NDS)-0833, 2021). A site's number counts its element's sites in the structure's order.", "Spin–orbit coupling is left out, which can move the gradients at and beside Ir and In. In our tests it moved some heavy elements' by next to nothing, and Bi's in Bi₂Se₃ by over half."], "caution": "Some of these results are doubtful; see the notes after them.", "structure": {"cell": {"a": 8.849, "b": 8.92, "c": 9.788}, "sites": [["Sc", "8l", 0, 0.2902, 0.2388], ["Sc", "8m", 0.1976, 0, 0.1695], ["Sc", "8n", 0.288, 0.3139, 0], ["Ir", "4g", 0, 0.1645, 0], ["Ir", "4i", 0, 0, 0.3647], ["In", "2b", 0, 0.5, 0.5], ["In", "2d", 0.5, 0, 0.5]], "relaxed_in": "r²SCAN", "starting_structure": "a calculated one from the Alexandria database"}, "values": {"sites": {"Sc1": {"Vzz_1e21_V_per_m2": 3.23, "asymmetry": 0.32, "isotope": "45Sc", "quadrupole_coupling_size_MHz": 17.2, "highest_NQR_line_MHz": 3.65}, "Sc2": {"Vzz_1e21_V_per_m2": -1.51, "asymmetry": 0.01, "isotope": "45Sc", "quadrupole_coupling_size_MHz": 8.03, "highest_NQR_line_MHz": 1.72}, "Sc3": {"Vzz_1e21_V_per_m2": -4.88, "asymmetry": 0.02, "isotope": "45Sc", "quadrupole_coupling_size_MHz": 26.0, "highest_NQR_line_MHz": 5.57}, "Ir1": {"Vzz_1e21_V_per_m2": 46.4, "asymmetry": 0.44, "Vzz_axis": "along c", "isotope": "191Ir", "quadrupole_coupling_size_MHz": 915, "highest_NQR_line_MHz": 472}, "Ir2": {"Vzz_1e21_V_per_m2": 18.6, "asymmetry": 0.82, "Vzz_axis": "along a", "isotope": "191Ir", "quadrupole_coupling_size_MHz": 367, "highest_NQR_line_MHz": 203}, "In1": {"Vzz_1e21_V_per_m2": 3.44, "asymmetry": 0.44, "isotope": "115In", "quadrupole_coupling_size_MHz": 64.2, "highest_NQR_line_MHz": 10.5}, "In2": {"Vzz_1e21_V_per_m2": 3.36, "asymmetry": 0.57, "isotope": "115In", "quadrupole_coupling_size_MHz": 62.7, "highest_NQR_line_MHz": 10.2}}}, "ground_state": {"method": "r²SCAN", "program": "dft", "energy_above_hull_meV_per_atom": 42, "magnetic_order": "none"}, "notes_on_the_results": {"notes": ["By Löwdin's projections in the DFT code, Ir1's d orbitals hold 8.15 electrons, and dxy + dx²−y² − (dxz + dyz)/2 − dz² is −0.05, with z along the axis of Vzz; Ir2's d orbitals hold 8.20 electrons, and dxy + dx²−y² − (dxz + dyz)/2 − dz² is −0.05, with z along the axis of Vzz. These counts move charge from anions to cations, so they compare only between sites with like neighbours, and to about 0.03 electron. A positive imbalance makes Vzz more positive, but uneven p orbitals, which aren't counted, often outweigh it.", "The gradient at Ir1 and Ir2 is less sure than the known error says.", "At Sc1, Sc2, Sc3, In1 and In2, a coarser mesh of k-points may change the gradient by up to a quarter, or by 0.04 × 10²¹ V/m² where it is small.", "Where the asymmetry is near 1, Vzz's sign and axis say little."]}, "run_times": {"this_property": ["r²SCAN single point with electric field gradients (18 atoms, 500 k-points): 3.4 min on 4 vCPUs (Intel Xeon).", "r²SCAN single point with electric field gradients on a coarser k-mesh as a check (18 atoms, 256 k-points): 2.2 min on 4 vCPUs (Intel Xeon).", "r²SCAN single point (18 atoms, 256 k-points): 20 s on 16 vCPUs (AMD EPYC).", "Together these used 28 vCPU-minutes."]}}